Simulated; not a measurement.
{"formula": "KInGe2O6", "space_group": "C2/c", "property": "effective masses", "method": {"name": "r²SCAN without spin–orbit coupling or phonons, as the bare bands' conductivity masses, averaged over each edge's carriers at 300 K", "program": "The DFT code and BoltzTraP2 26.3.1", "known_error": "We have no test on bands as narrow as its holes', whose masses depend strongly on the functional, and whose real carriers often hop as small polarons, while in our tests the electrons' masses of 12 semiconductors were 8% off HSE06's."}, "notes": ["A carrier's mass is the harmonic mean over directions.", "The distance to the next band is the least at one k-point, among the states within 0.1 eV of the edge.", "Coordinates of k are in the reciprocal axes of the conventional cell.", "The remaining notes are on the crystal's structure and ground state.", "The gap in r²SCAN is typically 20 to 30% too narrow, by our tests."], "caution": "Some of these results are doubtful; see the notes after them.", "structure": {"cell": {"a": 10.346, "b": 9.529, "c": 5.636, "beta": 105.03}, "sites": [["K", "4e", 0, 0.1886, 0.25], ["In", "4e", 0, 0.6029, 0.25], ["Ge", "8f", 0.2148, 0.0893, 0.7892], ["O", "8f", 0.1103, 0.4284, 0.1302], ["O", "8f", 0.1493, 0.016, 0.0225], ["O", "8f", 0.1515, 0.2551, 0.7145]], "relaxed_in": "r²SCAN", "starting_structure": "a calculated one from the Materials Project"}, "values": {"electron_mass_mₑ": 0.35, "electron_masses_by_direction_mₑ": {"at 14° from the normal to the bc plane": 0.34, "along b": 0.35, "at 14° from c": 0.37}, "electron_density_of_states_mass_mₑ": 0.34, "effective_density_of_conduction_states_at_300_K_per_cm3": 5.1e+18, "conduction_bottom_at": "Γ", "distance_to_the_next_conduction_band_eV": 2.68, "hole_mass_mₑ": 7.3, "hole_masses_by_direction_mₑ": {"at 12° from [10−1]": 4.6, "along b": 9.4, "at 21° from [101]": 12}, "hole_density_of_states_mass_mₑ": 14, "effective_density_of_valence_states_at_300_K_per_cm3": 1.3e+21, "valence_top_at": "zone-boundary point k = (1, 0, 0)", "distance_to_the_next_valence_band_eV": 0.0}, "ground_state": {"method": "r²SCAN", "program": "dft", "energy_above_hull_meV_per_atom": 0, "magnetic_order": "none"}, "notes_on_the_results": {"notes": ["HSE06 puts the valence top near k = (0.14, 0.7, 0.11), so the holes' masses may differ from these."]}, "run_times": {"this_property": ["r²SCAN single point with band energies, 5 runs (20 atoms, 40 k-points): from 10 s (bands at 66 k-points) to 26 s (bands at 320 k-points) on 16 vCPUs (AMD EPYC), summing to 1.7 min.", "r²SCAN single point with band energies (20 atoms, 40 k-points, bands at 1 k-point): 20 s on 4 vCPUs (Intel Xeon).", "BoltzTraP2, band interpolation and Boltzmann transport (20 atoms, 7 bands, 577 irreducible k-points): 6 s on 4 vCPUs (AMD EPYC).", "Together these used 29 vCPU-minutes."]}}